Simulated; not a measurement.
{"material": "Rh(001) on O-ended PdCoO₂(0001) (delafossite structure)", "family": "metal films on metallic oxides", "design": {"metal": "Rh(001)", "substrate": "PdCoO2(0001):O"}, "interface": "Rh(001) on O-ended PdCoO₂(0001) (delafossite structure)", "metal_structure": "fcc", "model": "A clean film on a clean face, at 0 K. It is strained to a common cell with at least six of its atoms to a layer, and never to a smaller one or a multiple of that, even where the two lattices match, so it usually meets the face at many different sites. The work of adhesion is the work to part them, or twice the metal's surface energy if that is less. The contact angle follows from it by the Young–Dupré equation.", "method": "r²SCAN+rVV10 with PAW at 450 eV, in the DFT code. The learned potential PET-MAD searched for the face's reconstruction and the film's placing, and DFT relaxed the lowest that it found, with the ceramic's lower half held and the film's outer layers rigid. There is no dipole correction. Each material's crystal and surface energy, and an insulator's band edges, were calculated once beforehand, and aren't among this design's timed runs.", "check_against_measurements": {"summary": "No measurement of wetting was found for these crystals, so the values are unchecked. On insulating oxides and halides, the same method's changes were 0.73 J/m² off, against 0.84 for predicting none.", "properties": {}}, "warnings": ["This face's ending names its highest atoms, or an ionic crystal's highest cation, which needn't make up its whole outer plane."], "caution": "Some of these results are doubtful; see the notes after them.", "work_of_adhesion_J_per_m2": 3.19, "work_to_part_J_per_m2": 3.19, "work_to_part_before_sides_relax_J_per_m2": 3.54, "work_to_part_by_PET_MAD_J_per_m2": 2.24, "given_back_as_sides_relax_J_per_m2": {"film": 0.08, "ceramic": 0.27}, "contact_angle_degrees": 88, "metal_surface_energy_J_per_m2": 3.08, "ceramic_surface_energy_mean_of_both_faces_J_per_m2": 2.5, "first_layer_above_highest_ceramic_atom_angstrom": 1.91, "first_layer_to_nearest_ceramic_atom": {"Rh–Pd": {"least_angstrom": 5.83, "mean_angstrom": 5.96, "film_atoms": 11, "film_atoms_near_the_least": 11, "near_means_within_angstrom": 0.35}, "Rh–O": {"least_angstrom": 2.01, "mean_angstrom": 2.11, "film_atoms": 11, "film_atoms_near_the_least": 11, "near_means_within_angstrom": 0.35}, "Rh–Co": {"least_angstrom": 2.92, "mean_angstrom": 3.11, "film_atoms": 11, "film_atoms_near_the_least": 10, "near_means_within_angstrom": 0.35}}, "in_the_top_angstrom_of_a_cell_of_the_bare_face": "1 O and 1 Co", "area_angstrom2": 82.3, "film_principal_strains": [0.0504, -0.0076], "angle_as_laid_between_film_shortest_in_plane_bond_and_face_shortest_repeat_degrees": 13.9, "k_mesh": [3, 3, 1], "crystals": ["PdCoO₂ is indexed in R-3m, with a = 2.814 Å, c = 17.721 Å, as DFT relaxed it. It started from the Materials Project's entry mp-18919, which PET-MAD relaxed first."], "structure_relaxed_by_PET_MAD": {"cell_angstrom": [[-8.441, 0.0, 0.0], [2.814, -9.747, 0.0], [0.0, 0.0, 28.418]], "elements": ["Pd", "Pd", "Pd", "Pd", "Pd", "Pd", "Pd", "Pd", "Pd", "Pd", "Pd", "Pd", "O", "O", "O", "O", "O", "O", "O", "O", "O", "O", "O", "O", "Co", "Co", "Co", "Co", "Co", "Co", "Co", "Co", "Co", "Co", "Co", "Co", "O", "O", "O", "O", "O", "O", "O", "O", "O", "O", "O", "O", "Pd", "Pd", "Pd", "Pd", "Pd", "Pd", "Pd", "Pd", "Pd", "Pd", "Pd", "Pd", "O", "O", "O", "O", "O", "O", "O", "O", "O", "O", "O", "O", "Co", "Co", "Co", "Co", "Co", "Co", "Co", "Co", "Co", "Co", "Co", "Co", "O", "O", "O", "O", "O", "O", "O", "O", "O", "O", "O", "O", "Rh", "Rh", "Rh", "Rh", "Rh", "Rh", "Rh", "Rh", "Rh", "Rh", "Rh", "Rh", "Rh", "Rh", "Rh", "Rh", "Rh", "Rh", "Rh", "Rh", "Rh", "Rh", "Rh", "Rh", "Rh", "Rh", "Rh", "Rh", "Rh", "Rh", "Rh", "Rh", "Rh", "Rh", "Rh", "Rh", "Rh", "Rh", "Rh", "Rh", "Rh", "Rh", "Rh", "Rh"], "positions_angstrom": [[-2.811, -6.494, 5.5], [-4.218, -4.057, 5.5], [-5.625, -1.62, 5.5], [0.003, -6.494, 5.5], [-1.404, -4.057, 5.5], [-2.811, -1.62, 5.5], [-1.404, -8.931, 5.5], [-5.625, -6.494, 5.5], [-7.032, -4.057, 5.5], [0.003, -1.62, 5.5], [1.41, -8.931, 5.5], [-4.218, -8.931, 5.5], [-2.813, -6.498, 7.548], [-4.22, -4.061, 7.548], [-5.627, -1.624, 7.548], [0.001, -6.498, 7.548], [-1.406, -4.061, 7.548], [-2.813, -1.624, 7.548], [-1.406, -8.934, 7.548], [-5.627, -6.498, 7.548], [-7.034, -4.061, 7.548], [0.001, -1.624, 7.548], [1.407, -8.934, 7.548], [-4.22, -8.934, 7.548], [-4.22, -7.31, 8.507], [-5.627, -4.873, 8.507], [-7.034, -2.436, 8.507], [-1.406, -7.31, 8.507], [-2.813, -4.873, 8.507], [-4.22, -2.436, 8.507], [-2.813, -9.747, 8.507], [1.407, -7.31, 8.507], [0.0, -4.873, 8.507], [-1.406, -2.436, 8.507], [0.0, -9.747, 8.507], [-5.627, -9.747, 8.507], [-4.221, -5.686, 9.472], [-5.627, -3.249, 9.472], [-7.034, -0.812, 9.472], [-1.407, -5.686, 9.472], [-2.814, -3.249, 9.472], [-4.22, -0.812, 9.472], [-2.814, -8.123, 9.472], [1.407, -5.686, 9.472], [0.0, -3.249, 9.472], [-1.407, -0.812, 9.472], [0.0, -8.123, 9.472], [-5.627, -8.123, 9.472], [-4.24, -5.688, 11.465], [-5.626, -3.235, 11.464], [-7.016, -0.812, 11.465], [-1.424, -5.687, 11.462], [-2.822, -3.249, 11.463], [-4.202, -0.801, 11.469], [-2.81, -8.123, 11.466], [1.397, -5.677, 11.464], [-0.006, -3.249, 11.46], [-1.394, -0.813, 11.465], [0.008, -8.115, 11.466], [-5.627, -8.124, 11.467], [-4.265, -5.689, 13.459], [-5.624, -3.215, 13.456], [-6.991, -0.812, 13.459], [-1.447, -5.683, 13.451], [-2.832, -3.251, 13.453], [-4.174, -0.785, 13.469], [-2.803, -8.12, 13.46], [1.383, -5.662, 13.455], [-0.014, -3.248, 13.446], [-1.379, -0.818, 13.458], [0.018, -8.099, 13.462], [-5.624, -8.126, 13.462], [-2.854, -6.496, 14.412], [-4.244, -4.059, 14.412], [-5.582, -1.601, 14.429], [-0.025, -6.463, 14.41], [-1.431, -4.062, 14.401], [-2.78, -1.631, 14.417], [-1.378, -8.906, 14.423], [-5.666, -6.496, 14.42], [-7.046, -4.031, 14.408], [0.03, -1.636, 14.411], [1.42, -8.937, 14.419], [-4.208, -8.94, 14.414], [-4.286, -7.348, 15.402], [-5.686, -4.857, 15.396], [-6.961, -2.402, 15.408], [-1.429, -7.226, 15.394], [-2.904, -4.907, 15.41], [-4.144, -2.458, 15.414], [-2.76, -9.681, 15.408], [1.359, -7.295, 15.384], [-0.028, -4.804, 15.4], [-1.354, -2.484, 15.406], [0.044, -9.751, 15.39], [-5.605, -9.794, 15.39], [-3.629, -14.371, 17.32], [-7.27, -7.216, 17.367], [-4.689, -7.92, 17.348], [-5.572, -10.526, 17.311], [-6.306, -13.388, 17.245], [-7.047, -16.253, 17.32], [-8.166, -9.816, 17.369], [-8.971, -12.433, 17.336], [-1.02, -15.085, 17.329], [-10.755, -9.11, 17.342], [-3.141, -11.715, 17.312], [-2.098, -13.382, 19.19], [-2.804, -16.005, 19.167], [-3.077, -7.187, 19.206], [-3.919, -9.839, 19.202], [-4.689, -12.494, 19.152], [-5.417, -15.11, 19.082], [-6.43, -8.927, 19.168], [-7.201, -11.649, 19.088], [-7.933, -14.258, 19.16], [-9.006, -8.102, 19.172], [-9.823, -10.764, 19.166], [-3.753, -14.271, 21.024], [-7.334, -7.182, 21.024], [-4.776, -8.068, 21.024], [-5.544, -10.726, 21.024], [-6.311, -13.384, 21.024], [-7.079, -16.043, 21.024], [-8.102, -9.84, 21.024], [-8.869, -12.498, 21.024], [-1.195, -15.157, 21.024], [-10.66, -8.954, 21.024], [-2.986, -11.612, 21.024], [-2.091, -13.384, 22.918], [-2.858, -16.043, 22.918], [-3.114, -7.182, 22.918], [-3.881, -9.84, 22.918], [-4.649, -12.498, 22.918], [-5.416, -15.157, 22.918], [-6.439, -8.954, 22.918], [-7.206, -11.612, 22.918], [-7.974, -14.271, 22.918], [-8.997, -8.068, 22.918], [-9.764, -10.726, 22.918]]}, "structure_relaxed_by_DFT": {"cell_angstrom": [[-8.441, 0.0, 0.0], [2.814, -9.747, 0.0], [0.0, 0.0, 28.418]], "elements": ["Pd", "Pd", "Pd", "Pd", "Pd", "Pd", "Pd", "Pd", "Pd", "Pd", "Pd", "Pd", "O", "O", "O", "O", "O", "O", "O", "O", "O", "O", "O", "O", "Co", "Co", "Co", "Co", "Co", "Co", "Co", "Co", "Co", "Co", "Co", "Co", "O", "O", "O", "O", "O", "O", "O", "O", "O", "O", "O", "O", "Pd", "Pd", "Pd", "Pd", "Pd", "Pd", "Pd", "Pd", "Pd", "Pd", "Pd", "Pd", "O", "O", "O", "O", "O", "O", "O", "O", "O", "O", "O", "O", "Co", "Co", "Co", "Co", "Co", "Co", "Co", "Co", "Co", "Co", "Co", "Co", "O", "O", "O", "O", "O", "O", "O", "O", "O", "O", "O", "O", "Rh", "Rh", "Rh", "Rh", "Rh", "Rh", "Rh", "Rh", "Rh", "Rh", "Rh", "Rh", "Rh", "Rh", "Rh", "Rh", "Rh", "Rh", "Rh", "Rh", "Rh", "Rh", "Rh", "Rh", "Rh", "Rh", "Rh", "Rh", "Rh", "Rh", "Rh", "Rh", "Rh", "Rh", "Rh", "Rh", "Rh", "Rh", "Rh", "Rh", "Rh", "Rh", "Rh", "Rh"], "positions_angstrom": [[-2.811, -6.494, 5.5], [-4.218, -4.057, 5.5], [-5.625, -1.62, 5.5], [0.003, -6.494, 5.5], [-1.404, -4.057, 5.5], [-2.811, -1.62, 5.5], [-1.404, -8.931, 5.5], [-5.625, -6.494, 5.5], [-7.032, -4.057, 5.5], [0.003, -1.62, 5.5], [1.41, -8.931, 5.5], [-4.218, -8.931, 5.5], [-2.813, -6.498, 7.548], [-4.22, -4.061, 7.548], [-5.627, -1.624, 7.548], [0.001, -6.498, 7.548], [-1.406, -4.061, 7.548], [-2.813, -1.624, 7.548], [-1.406, -8.934, 7.548], [-5.627, -6.498, 7.548], [-7.034, -4.061, 7.548], [0.001, -1.624, 7.548], [1.407, -8.934, 7.548], [-4.22, -8.934, 7.548], [-4.22, -7.31, 8.507], [-5.627, -4.873, 8.507], [-7.034, -2.436, 8.507], [-1.406, -7.31, 8.507], [-2.813, -4.873, 8.507], [-4.22, -2.436, 8.507], [-2.813, -9.747, 8.507], [1.407, -7.31, 8.507], [0.0, -4.873, 8.507], [-1.406, -2.436, 8.507], [0.0, -9.747, 8.507], [-5.627, -9.747, 8.507], [-4.221, -5.686, 9.472], [-5.627, -3.249, 9.472], [-7.034, -0.812, 9.472], [-1.407, -5.686, 9.472], [-2.814, -3.249, 9.472], [-4.22, -0.812, 9.472], [-2.814, -8.123, 9.472], [1.407, -5.686, 9.472], [0.0, -3.249, 9.472], [-1.407, -0.812, 9.472], [0.0, -8.123, 9.472], [-5.627, -8.123, 9.472], [-4.238, -5.687, 11.464], [-5.624, -3.236, 11.464], [-7.014, -0.811, 11.465], [-1.421, -5.684, 11.463], [-2.818, -3.249, 11.464], [-4.199, -0.801, 11.466], [-2.81, -8.121, 11.465], [1.398, -5.676, 11.465], [-0.0, -3.246, 11.462], [-1.392, -0.814, 11.466], [0.007, -8.112, 11.466], [-5.627, -8.123, 11.465], [-4.256, -5.689, 13.457], [-5.62, -3.223, 13.457], [-6.995, -0.81, 13.46], [-1.438, -5.682, 13.456], [-2.825, -3.252, 13.456], [-4.176, -0.791, 13.465], [-2.804, -8.118, 13.46], [1.388, -5.662, 13.46], [-0.002, -3.246, 13.454], [-1.376, -0.82, 13.462], [0.017, -8.099, 13.462], [-5.623, -8.125, 13.46], [-2.843, -6.494, 14.412], [-4.234, -4.058, 14.412], [-5.587, -1.605, 14.418], [-0.018, -6.468, 14.42], [-1.419, -4.06, 14.402], [-2.781, -1.631, 14.422], [-1.384, -8.913, 14.422], [-5.656, -6.496, 14.42], [-7.035, -4.036, 14.414], [0.032, -1.63, 14.416], [1.42, -8.936, 14.421], [-4.206, -8.935, 14.418], [-4.276, -7.335, 15.405], [-5.667, -4.865, 15.406], [-6.958, -2.4, 15.41], [-1.429, -7.245, 15.398], [-2.891, -4.903, 15.409], [-4.157, -2.453, 15.412], [-2.767, -9.699, 15.404], [1.374, -7.299, 15.383], [-0.023, -4.806, 15.414], [-1.355, -2.483, 15.415], [0.036, -9.75, 15.383], [-5.607, -9.781, 15.398], [-3.676, -14.351, 17.32], [-7.302, -7.205, 17.375], [-4.728, -7.983, 17.349], [-5.58, -10.587, 17.318], [-6.316, -13.391, 17.241], [-7.051, -16.202, 17.32], [-8.151, -9.833, 17.374], [-8.94, -12.449, 17.328], [-1.062, -15.105, 17.309], [-10.725, -9.044, 17.34], [-3.11, -11.685, 17.297], [-2.098, -13.383, 19.178], [-2.811, -16.009, 19.151], [-3.097, -7.186, 19.187], [-3.902, -9.843, 19.186], [-4.666, -12.497, 19.142], [-5.426, -15.129, 19.102], [-6.431, -8.94, 19.158], [-7.205, -11.646, 19.107], [-7.967, -14.271, 19.153], [-9.009, -8.095, 19.163], [-9.816, -10.762, 19.155], [-3.756, -14.273, 21.006], [-7.337, -7.185, 21.006], [-4.779, -8.071, 21.006], [-5.546, -10.729, 21.006], [-6.314, -13.387, 21.006], [-7.081, -16.046, 21.006], [-8.104, -9.843, 21.006], [-8.872, -12.501, 21.006], [-1.198, -15.159, 21.006], [-10.662, -8.957, 21.006], [-2.988, -11.615, 21.006], [-2.093, -13.387, 22.9], [-2.861, -16.046, 22.9], [-3.116, -7.185, 22.9], [-3.884, -9.843, 22.9], [-4.651, -12.501, 22.9], [-5.419, -15.16, 22.9], [-6.442, -8.957, 22.9], [-7.209, -11.615, 22.9], [-7.976, -14.273, 22.9], [-9.0, -8.071, 22.9], [-9.767, -10.729, 22.9]]}, "notes_on_the_results": {"known_limit": "There is no Hubbard U, and no spin unless the metal is a magnet, so the oxide's metal ions at the cut face may be poorly described. "}, "run_times": ["search of a film's placings with PET-MAD (140 atoms): 101 s on 16 vCPUs (AMD EPYC).", "r²SCAN+rVV10 relaxation of a slab, 5 runs (44 to 140 atoms): 26 to 729 s each on 16 vCPUs (AMD EPYC, Intel Xeon)."]}